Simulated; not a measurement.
{"formula": "BeInF5", "space_group": "C2/c", "property": "Bader charges", "method": {"name": "r²SCAN, with Bader's analysis of the density", "program": "our DFT code", "known_error": "In our tests on over 100 crystals, our DFT code's and VASP's mean charges of an element differed by 0.01 e in the median, and by about 0.3 e at most, in perchlorates, where our DFT code's match a calculation with all the electrons."}, "notes": ["Sites are numbered by element in the order of the structure's list, and are given only where an element's atoms differ by 0.05 e or more.", "A Bader charge is not an oxidation state: in a salt it's usually smaller, and in an alloy it also counts how the atoms share the space.", "Our own script averages the atoms' charges, and gives any maximum of the density on a bond between two like atoms of a non-metal or metalloid to those atoms.", "The remaining notes are on the crystal's structure and ground state.", "The gap of a halide in r²SCAN is typically 25 to 35% too narrow, by our tests."], "values": {"mean_charges_e": {"Be": 1.79, "In": 2.26, "F": -0.81}, "charges_of_unlike_sites_e": {"F1": -0.75, "F2": -0.82, "F3": -0.83}, "mean_basin_volumes_Å3": {"Be": 1.3, "In": 11.1, "F": 16.4}}, "structure": {"cell": {"a": 7.79, "b": 7.226, "c": 7.664, "beta": 118.93}, "sites": [["Be", "4e", 0, 0.1451, 0.25], ["In", "4c", 0.25, 0.25, 0], ["F", "4e", 0, 0.6599, 0.25], ["F", "8f", 0.106, 0.2678, 0.1668], ["F", "8f", 0.1519, 0.0205, 0.4209]], "relaxed_in": "r²SCAN", "starting_structure": "a calculated one from the Alexandria database"}, "ground_state": {"method": "r²SCAN", "program": "our DFT code", "energy_above_hull_meV_per_atom": 12, "magnetic_order": "none"}, "run_times": {"this_property": ["Our DFT code, r²SCAN single point with Bader charges (14 atoms, 243 k-points): 9 s on 16 vCPUs (Intel Xeon)."]}}